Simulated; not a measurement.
{"material": "amorphous SiO₂/largely crystalline HfO₂ with an oxide layer of 75% Be and 25% Sr", "family": "dipole layers between amorphous silica and largely crystalline hafnia", "design": {"dopant": "Be", "codopant": "Sr", "share": 25}, "added_cations_1e14_per_cm2": {"Be": 5.44, "Sr": 1.81}, "method": "Learned potentials made this structure. NEP89 quenched the two films, and PET-MAD relaxed them, and then, with every mass set to 25 u, melted the middle of the stack at 5000 K, held it at 3200 K for 4.5 ps, cooled it to 1400 K in 9 ps and then to 100 K, and relaxed it. r²SCAN at 500 eV (PAW, Γ point, dipole correction) then relaxed it for up to 12 steps, towards 0.12 eV/Å. Atoms tagged 0 stayed where the potentials put them, and those tagged 2 moved as one body. The undoped stacks' and crystalline oxides' values were calculated beforehand in the DFT code, with the same PAW files. A threshold shift is the vacuum step of a blank, which is the same stack with a layer of HfO₂, less this stack's.", "check_against_measurements": "This method missed its check: for six elements, differences between mean shifts were 0.32 V off, where 0.25 was allowed and predicting no change gives 0.44. That supports a large change's direction, and not its size. The other quantities are unchecked. No measured shift was compared for Be. Measured with Sr alone, in other stacks: the most negative of five caps of unknown dose (Kirsch et al., Applied Physics Letters, 2008), whose shifts were 0.25 to 0.6 V in size (Sivasubramani et al., VLSI Symposium 2007).", "limits": "There is no silicon channel, gate metal or fixed charge, and the layer was put at the interface by hand. The potentials have no explicit long-range electrostatics. PET-MAD's energies favour large dipoles more than r²SCAN's do, so it probably exaggerates differences between layers. The slab's free faces can set its gap. The melt's height is fixed by an assumed volume for each oxide, which the added thickness mostly repeats.", "note": "This is one small glass. Its step scatters from glass to glass by 0.6 to 1.2 V, depending on the layer, so only the mean of many is a prediction. A state's shares are as the DFT code divides it among the atoms, and another division would give other shares.", "zero_of_the_shifts": "The blank only adds HfO₂ to HfO₂, which should shift nothing, yet its vacuum step lies 0.26 ± 0.05 V from that of the stack with no layer, for an unknown cause. So the zero of these shifts is unsure by about that much, and those from the blank were mostly more negative than the measured ones.", "threshold_shift_of_all_cells_V": {"mean": -0.321, "standard_error": 0.072, "cells": 128, "mean_from_the_stack_with_no_layer": -0.056}, "r2SCAN": {"vacuum_step_hafnia_less_silica_eV": -1.759, "slab_gap_eV": 4.065, "highest_filled_state_shares": {"O": 0.94, "Si": 0.03, "Hf": 0.0, "Be": 0.03, "Sr": 0.0}, "lowest_empty_state_shares": {"O": 0.39, "Si": 0.0, "Hf": 0.61, "Be": 0.0, "Sr": 0.0}, "threshold_shift_V": 0.259, "largest_force_left_eV_per_angstrom": 0.042, "dopants": {"Be": {"effective_coordination_number": 3.25, "oxygen_bond_angstrom": 1.586, "share_of_its_oxygens_on_Si": 0.56, "share_of_its_oxygens_on_Hf": 0.62}, "Sr": {"effective_coordination_number": 4.69, "oxygen_bond_angstrom": 2.553, "share_of_its_oxygens_on_Si": 0.5, "share_of_its_oxygens_on_Hf": 0.38}}, "Si_O_Si_bridges": 40, "oxygens_on_one_Si": 16, "O_O_bonds": 0}, "structure_from_the_learned_potentials": {"cell_angstrom": [10.5, 10.5, 28.0], "elements": "O Si O O O O Si O O O Si O O O Si O O Si O Si O Si O O O Si O Si Si O Si Si O O O O Si O O O O O Si O O O O O Si Si Si Si O O O O O O O O Si O O Si Si Si O O Si O Si O O Hf O Hf Hf Hf Hf O Hf O Hf Hf O O Hf O Hf O Hf O Hf O O Hf O O O Hf O Hf O O O O O O O O O O Hf O O O O O O O O O O O Hf Hf Hf O Hf O O Hf O O O O Hf O Hf O Hf O O O Be O Sr O O O Be O O O Be Be Be Be Sr O", "tags": "0101000010011010010001010111010000100011110111101101010110111110100100111122112212211212121122221111122122211221212221111222122111121211122221211111111111111111", "positions_angstrom": [[2.121, 7.28, 5.248], [6.772, 9.307, 9.746], [10.264, 1.556, 7.982], [2.502, 2.566, 17.055], [2.691, 8.242, 7.737], [8.355, 8.876, 6.802], [4.831, 10.38, 6.131], [0.05, 10.174, 6.022], [7.899, 7.591, 15.334], [6.27, 8.581, 8.37], [0.687, 0.964, 6.759], [2.048, 7.558, 12.277], [1.328, 2.266, 9.977], [10.127, 7.461, 5.619], [7.72, 6.8, 11.176], [0.096, 8.623, 8.034], [5.405, 4.219, 6.397], [5.014, 5.413, 10.211], [1.073, 3.748, 7.587], [0.381, 2.865, 8.742], [3.674, 9.359, 5.553], [9.93, 4.837, 10.845], [3.021, 3.514, 5.724], [7.642, 8.264, 10.592], [0.8, 4.905, 5.264], [1.067, 2.28, 16.374], [6.277, 6.085, 10.983], [4.102, 2.456, 16.729], [0.868, 6.426, 5.831], [5.061, 3.797, 16.627], [1.425, 3.586, 6.012], [3.498, 0.993, 8.354], [4.831, 1.484, 5.657], [4.603, 10.494, 7.724], [7.76, 0.084, 9.702], [6.742, 6.724, 6.64], [9.913, 8.779, 6.572], [4.023, 2.496, 7.956], [3.484, 0.717, 9.937], [4.998, 3.87, 10.743], [9.685, 1.422, 10.949], [8.994, 6.115, 10.46], [6.857, 8.356, 6.884], [3.555, 5.984, 10.671], [0.981, 5.267, 11.254], [9.894, 3.899, 9.523], [6.398, 3.474, 12.961], [1.055, 6.288, 7.45], [2.046, 6.51, 11.069], [5.978, 2.839, 11.529], [1.317, 7.613, 8.34], [8.878, 7.147, 14.094], [0.813, 2.128, 5.609], [3.669, 9.991, 12.445], [2.126, 0.716, 7.501], [4.75, 2.077, 18.201], [1.257, 10.415, 11.583], [6.137, 9.443, 5.888], [7.984, 6.896, 12.785], [1.442, 7.378, 9.875], [4.372, 0.211, 11.205], [1.053, 2.284, 12.696], [7.235, 2.367, 10.677], [5.452, 5.758, 7.011], [8.146, 1.024, 10.989], [3.242, 7.932, 6.219], [4.287, 6.706, 6.404], [5.478, 9.727, 10.598], [4.372, 2.923, 6.413], [5.309, 5.519, 8.617], [0.767, 1.404, 11.311], [9.374, 5.62, 14.517], [4.494, 9.835, 19.025], [5.78, 7.89, 18.549], [2.539, 3.369, 20.732], [4.289, 4.783, 21.217], [9.408, 3.394, 18.596], [9.947, 8.21, 18.65], [4.289, 10.03, 21.231], [6.044, 5.895, 20.937], [7.818, 9.402, 16.461], [9.538, 3.366, 20.735], [0.789, 4.781, 21.217], [2.464, 5.665, 18.639], [7.48, 2.419, 18.575], [2.539, 0.643, 20.935], [7.956, 6.0, 16.826], [4.288, 8.657, 22.703], [0.435, 9.66, 15.365], [7.785, 3.408, 22.69], [0.428, 5.422, 15.926], [0.778, 9.768, 19.174], [9.54, 2.115, 22.319], [2.538, 8.617, 20.747], [4.286, 3.411, 22.688], [0.79, 10.029, 21.231], [10.235, 8.013, 14.055], [5.811, 8.712, 16.798], [0.808, 3.47, 15.226], [5.969, 4.009, 18.529], [9.101, 2.242, 14.101], [7.791, 4.781, 21.221], [0.789, 6.215, 22.748], [8.882, 10.2, 14.87], [4.29, 0.972, 22.748], [6.036, 3.371, 20.733], [6.037, 8.618, 20.748], [1.284, 7.336, 18.737], [4.2, 4.712, 19.165], [0.79, 0.971, 22.749], [0.792, 3.41, 22.688], [1.874, 9.164, 14.049], [2.54, 7.362, 22.327], [0.004, 2.101, 17.549], [7.795, 6.215, 22.751], [9.539, 0.638, 20.94], [6.041, 0.644, 20.937], [9.976, 6.766, 17.031], [6.784, 0.574, 16.608], [4.166, 1.663, 15.345], [3.812, 7.314, 18.493], [9.54, 5.893, 20.933], [9.537, 8.615, 20.746], [4.289, 6.216, 22.747], [6.306, 0.778, 18.475], [7.788, 10.029, 21.233], [6.04, 2.119, 22.318], [6.962, 4.905, 15.279], [2.57, 9.005, 18.555], [7.631, 9.936, 19.071], [7.916, 7.691, 18.094], [2.54, 2.12, 22.317], [9.229, 4.371, 16.844], [2.538, 5.895, 20.932], [0.698, 4.63, 19.044], [2.098, 9.427, 16.675], [8.153, 3.964, 13.784], [7.79, 0.97, 22.753], [9.541, 7.361, 22.327], [0.79, 8.656, 22.703], [6.041, 7.364, 22.328], [6.097, 5.955, 17.722], [7.785, 8.655, 22.704], [0.895, 1.118, 15.211], [2.159, 9.492, 12.45], [9.772, 9.413, 17.079], [4.068, 9.801, 15.026], [2.358, 5.358, 16.705], [9.188, 4.224, 12.142], [1.692, 6.382, 14.638], [5.408, 4.716, 15.395], [4.151, 5.086, 14.614], [7.806, 0.483, 12.468], [7.876, 4.824, 19.057], [0.236, 2.298, 14.044], [2.959, 5.71, 15.253], [1.395, 7.624, 13.693], [8.517, 0.759, 13.784], [3.365, 3.084, 13.357], [4.954, 1.607, 11.891]]}, "structure_after_r2SCAN": {"cell_angstrom": [10.5, 10.5, 28.0], "elements": "O Si O O O O Si O O O Si O O O Si O O Si O Si O Si O O O Si O Si Si O Si Si O O O O Si O O O O O Si O O O O O Si Si Si Si O O O O O O O O Si O O Si Si Si O O Si O Si O O Hf O Hf Hf Hf Hf O Hf O Hf Hf O O Hf O Hf O Hf O Hf O O Hf O O O Hf O Hf O O O O O O O O O O Hf O O O O O O O O O O O Hf Hf Hf O Hf O O Hf O O O O Hf O Hf O Hf O O O Be O Sr O O O Be O O O Be Be Be Be Sr O", "tags": "0101000010011010010001010111010000100011110111101101010110111110100100111122112212211212121122221111122122211221212221111222122111121211122221211111111111111111", "positions_angstrom": [[2.121, 7.28, 5.248], [6.754, 9.294, 9.735], [10.264, 1.556, 7.982], [2.388, 2.464, 16.927], [2.691, 8.242, 7.737], [8.355, 8.876, 6.802], [4.831, 10.38, 6.131], [0.05, 10.174, 6.022], [7.844, 7.497, 15.276], [6.27, 8.581, 8.37], [0.687, 0.964, 6.759], [2.043, 7.515, 12.229], [1.338, 2.254, 9.954], [10.127, 7.461, 5.619], [7.676, 6.796, 11.127], [0.096, 8.623, 8.034], [5.405, 4.219, 6.397], [4.983, 5.394, 10.192], [1.073, 3.748, 7.587], [0.381, 2.865, 8.742], [3.674, 9.359, 5.553], [9.882, 4.802, 10.836], [3.021, 3.514, 5.724], [7.674, 8.264, 10.543], [0.8, 4.905, 5.264], [0.962, 2.157, 16.246], [6.218, 6.11, 10.959], [3.976, 2.353, 16.552], [0.868, 6.426, 5.831], [4.932, 3.69, 16.437], [1.425, 3.586, 6.012], [3.498, 0.993, 8.354], [4.831, 1.484, 5.657], [4.603, 10.494, 7.724], [7.679, 0.102, 9.622], [6.742, 6.724, 6.64], [9.913, 8.779, 6.572], [4.023, 2.496, 7.956], [3.468, 0.679, 9.923], [4.983, 3.85, 10.714], [9.664, 1.376, 10.836], [8.937, 6.067, 10.44], [6.857, 8.356, 6.884], [3.506, 5.921, 10.632], [0.928, 5.236, 11.256], [9.877, 3.88, 9.509], [6.379, 3.401, 12.911], [1.055, 6.288, 7.45], [2.01, 6.456, 11.038], [5.972, 2.805, 11.464], [1.317, 7.613, 8.34], [8.81, 7.083, 14.025], [0.813, 2.128, 5.609], [3.605, 9.975, 12.397], [2.126, 0.716, 7.501], [4.627, 1.97, 18.019], [1.206, 10.34, 11.478], [6.137, 9.443, 5.888], [7.898, 6.901, 12.732], [1.399, 7.34, 9.865], [4.361, 0.159, 11.173], [0.998, 2.201, 12.618], [7.237, 2.39, 10.594], [5.452, 5.758, 7.011], [8.117, 1.026, 10.896], [3.242, 7.932, 6.219], [4.287, 6.706, 6.404], [5.456, 9.634, 10.62], [4.372, 2.923, 6.413], [5.309, 5.519, 8.617], [0.733, 1.338, 11.229], [9.298, 5.555, 14.419], [4.368, 9.724, 18.867], [5.674, 7.737, 18.407], [2.412, 3.23, 20.558], [4.162, 4.644, 21.043], [9.275, 3.246, 18.419], [9.845, 8.051, 18.505], [4.161, 9.891, 21.057], [5.916, 5.756, 20.763], [7.721, 9.312, 16.361], [9.41, 3.226, 20.562], [0.661, 4.641, 21.043], [2.358, 5.528, 18.483], [7.346, 2.288, 18.4], [2.411, 0.504, 20.761], [7.857, 5.868, 16.731], [4.16, 8.517, 22.529], [0.338, 9.564, 15.252], [7.658, 3.268, 22.516], [0.344, 5.299, 15.807], [0.661, 9.627, 19.012], [9.412, 1.975, 22.145], [2.411, 8.478, 20.573], [4.158, 3.272, 22.514], [0.663, 9.89, 21.057], [10.164, 7.941, 13.963], [5.728, 8.583, 16.681], [0.708, 3.36, 15.118], [5.841, 3.876, 18.346], [9.045, 2.134, 14.022], [7.664, 4.642, 21.047], [0.661, 6.076, 22.574], [8.768, 10.107, 14.762], [4.162, 0.833, 22.574], [5.909, 3.232, 20.559], [5.909, 8.479, 20.574], [1.185, 7.194, 18.591], [4.085, 4.57, 19.0], [0.662, 0.832, 22.575], [0.664, 3.27, 22.514], [1.791, 9.108, 13.949], [2.412, 7.223, 22.153], [-0.108, 1.949, 17.41], [7.667, 6.076, 22.577], [9.411, 0.499, 20.766], [5.914, 0.504, 20.763], [9.877, 6.596, 16.942], [6.619, 0.46, 16.431], [4.017, 1.556, 15.172], [3.706, 7.174, 18.356], [9.413, 5.754, 20.759], [9.41, 8.475, 20.572], [4.162, 6.077, 22.573], [6.151, 0.647, 18.295], [7.66, 9.889, 21.059], [5.912, 1.98, 22.144], [6.863, 4.834, 15.179], [2.46, 8.864, 18.406], [7.512, 9.833, 18.869], [7.811, 7.542, 18.022], [2.412, 1.98, 22.143], [9.111, 4.216, 16.663], [2.41, 5.756, 20.758], [0.572, 4.493, 18.857], [1.995, 9.299, 16.542], [8.112, 3.869, 13.754], [7.662, 0.83, 22.579], [9.413, 7.222, 22.153], [0.662, 8.517, 22.529], [5.914, 7.225, 22.154], [5.966, 5.825, 17.567], [7.657, 8.516, 22.53], [0.806, 1.01, 15.082], [2.102, 9.44, 12.369], [9.676, 9.244, 16.937], [4.006, 9.67, 14.899], [2.286, 5.251, 16.548], [9.143, 4.159, 12.116], [1.584, 6.296, 14.513], [5.306, 4.658, 15.246], [4.064, 5.042, 14.444], [7.754, 0.458, 12.357], [7.761, 4.696, 18.874], [0.169, 2.195, 13.943], [2.862, 5.635, 15.098], [1.325, 7.566, 13.606], [8.435, 0.686, 13.696], [3.294, 3.008, 13.195], [4.969, 1.556, 11.813]]}, "run_times": ["melt and quench of 2 cells with the learned potential PET-MAD, 64 runs (160 atoms): 2,404 to 5,234 s each on 4 vCPUs (AMD EPYC, Intel Xeon).", "r²SCAN relaxation, 128 runs (160 atoms): 104 to 851 s each on 16 vCPUs (AMD EPYC, Intel Xeon).", "HSE06 single point, 4 runs (160 atoms): 372 to 573 s each on 16 vCPUs (AMD EPYC, Intel Xeon)."]}